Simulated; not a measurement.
{"formula": "ZrTiO4", "space_group": "P1", "property": "elastic stiffness", "method": {"name": "r²SCAN, from the stresses under strains of about 1% with the atoms relaxed, at 0 K", "program": "dft", "known_error": "In our tests of r²SCAN on semiconductors and insulators without moments, the bulk modulus was typically 6% from the measured one (167 crystals), and the shear modulus 4%, mostly too high (57)."}, "notes": ["The constants are the independent ones, in Voigt's notation, with x along a and y in the plane of a and b.", "The first three moduli are a polycrystal's, as Hill's means of Reuss's and Voigt's bounds, and they give the sound speeds and the Debye temperature. The hydrostatic bulk modulus is a single crystal's, in the limit of zero pressure. The minimum conductivity is Cahill's estimate of what vibrations alone would carry in the same solid fully disordered, at high temperature, and isn't the crystal's.", "An elastically stable crystal can still have unstable vibrations.", "The remaining notes are on the crystal's structure and ground state.", "In a wide-gap oxide of Ti, V, Nb, Ta, Mo or W, the gap in r²SCAN is typically 0 to 15% below the measured edge of absorption, by our tests."], "structure": {"cell": {"a": 4.911, "b": 5.388, "c": 10.003, "alpha": 94.71, "beta": 92.35, "gamma": 91.24}, "sites": [["Zr", "1a", 0, 0, 0], ["Zr", "1a", 0.0195, 0.0175, 0.5007], ["Zr", "1a", 0.4355, 0.5023, 0.0041], ["Zr", "1a", 0.9476, 0.5771, 0.7197], ["Ti", "1a", 0.4733, 0.4774, 0.4781], ["Ti", "1a", 0.4937, 0.1166, 0.7422], ["Ti", "1a", 0.521, 0.0763, 0.2339], ["Ti", "1a", 0.9761, 0.5894, 0.2366], ["O", "1a", 0.1769, 0.6933, 0.8917], ["O", "1a", 0.177, 0.332, 0.1395], ["O", "1a", 0.2146, 0.665, 0.3951], ["O", "1a", 0.2295, 0.8802, 0.6532], ["O", "1a", 0.237, 0.3634, 0.6153], ["O", "1a", 0.2344, 0.1975, 0.8783], ["O", "1a", 0.2722, 0.8297, 0.145], ["O", "1a", 0.3112, 0.1639, 0.3842], ["O", "1a", 0.6568, 0.1758, 0.0735], ["O", "1a", 0.6657, 0.4201, 0.8334], ["O", "1a", 0.7102, 0.411, 0.3192], ["O", "1a", 0.7238, 0.2316, 0.594], ["O", "1a", 0.7392, 0.7099, 0.556], ["O", "1a", 0.7397, 0.9183, 0.8191], ["O", "1a", 0.7855, 0.6845, 0.081], ["O", "1a", 0.7993, 0.9164, 0.3145]], "relaxed_in": "r²SCAN", "starting_structure": "a calculated one from the Alexandria database"}, "values": {"bulk_modulus_GPa": 192, "shear_modulus_GPa": 79.7, "young_modulus_GPa": 210, "poisson_ratio": 0.32, "elastically_stable": true, "elastic_constants_GPa": {"C11": 335, "C12": 138, "C13": 155, "C22": 291, "C23": 104, "C33": 358, "C44": 56.3, "C55": 94.9, "C66": 74.4, "C14": 17.8, "C15": -13.3, "C16": 18.3, "C24": -2.7, "C25": -15.7, "C26": 19.1, "C34": 18.9, "C35": -1.4, "C36": 9.6, "C45": 15.7, "C46": -7.0, "C56": 6.1}, "density_g_per_cm3": 5.12, "hydrostatic_bulk_modulus_GPa": 186, "bulk_modulus_bounds_GPa": [186, 198], "shear_modulus_bounds_GPa": [75.1, 84.2], "universal_anisotropy_index": 0.67, "bulk_over_shear_modulus": 2.41, "young_moduli_along_x_y_z_GPa": [228, 224, 276], "linear_compressibilities_along_x_y_z_per_TPa": [1.48, 2.29, 1.59], "longitudinal_sound_speed_km_per_s": 7.63, "transverse_sound_speed_km_per_s": 3.94, "mean_sound_speed_km_per_s": 4.42, "debye_temperature_K": 592, "minimum_lattice_thermal_conductivity_W_per_m_K": 1.7}, "measured": ["Measured on ZrTiO4 (alloy, Pbcn): Young's modulus 161 GPa (impulse excitation on ceramics of several porosities).", "Measured on ZrTiO4 (columbite-type (alpha-PbO2), disordered cations, Pbcn): bulk modulus 144 GPa (ceramic, 300 K, high-pressure x-ray diffraction).", "Measured on ZrTiO4 (orthorhombic, Pbcn): density 5.15 g/cm³ (theoretical density from unit cell)."], "ground_state": {"method": "r²SCAN", "program": "dft", "energy_above_hull_meV_per_atom": 21, "magnetic_order": "none"}, "notes_on_the_results": {"notes": ["The remaining notes are on the crystal's structure and ground state.", "Another structure of this formula, one from Alexandria in space group P2/c, lies 17 meV per atom below the crystal."]}, "run_times": {"this_property": ["r²SCAN relaxation in a fixed cell for the elastic constants, 13 runs (24 atoms, 72 k-points): from 23 s (4 steps) to 47 s (6 steps) on 16 vCPUs (AMD EPYC), summing to 8.7 min."]}}